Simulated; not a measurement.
{"formula": "Na2Ag2CdCl6", "space_group": "C2/m", "property": "Bader charges", "method": {"name": "r²SCAN, with Bader's analysis of the density", "program": "our DFT code", "known_error": "In our tests on over 100 crystals, our DFT code's and VASP's mean charges of an element differed by 0.01 e in the median, and by about 0.3 e at most, in perchlorates, where our DFT code's match a calculation with all the electrons."}, "notes": ["A Bader charge is not an oxidation state: in a salt it's usually smaller, and in an alloy it also counts how the atoms share the space.", "Our own script averages the atoms' charges, and gives any maximum of the density on a bond between two like atoms of a non-metal or metalloid to those atoms.", "The remaining notes are on the crystal's structure and ground state.", "r²SCAN puts Cu's and Ag's filled d levels too high, so such a compound's gap is typically 1 to 2 eV too narrow, and can close."], "values": {"mean_charges_e": {"Na": 0.88, "Ag": 0.63, "Cd": 1.21, "Cl": -0.71}, "mean_basin_volumes_Å3": {"Na": 9.1, "Ag": 19.8, "Cd": 16.0, "Cl": 29.9}}, "structure": {"cell": {"a": 6.878, "b": 11.796, "c": 6.681, "beta": 109.06}, "sites": [["Na", "4g", 0, 0.3362, 0], ["Ag", "4h", 0, 0.173, 0.5], ["Cd", "2a", 0, 0, 0], ["Cl", "4i", 0.2329, 0, 0.7645], ["Cl", "8j", 0.2316, 0.1641, 0.244]], "relaxed_in": "r²SCAN", "starting_structure": "a calculated one from the Alexandria database"}, "ground_state": {"method": "r²SCAN", "program": "our DFT code", "energy_above_hull_meV_per_atom": 13, "magnetic_order": "none"}, "run_times": {"this_property": ["Our DFT code, r²SCAN single point with Bader charges (11 atoms, 180 k-points): 26 s on 4 vCPUs (Intel Xeon)."]}}